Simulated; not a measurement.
{"formula": "BaMgSnTe3", "space_group": "P2_1/m", "property": "electronic permittivity and Born charges", "method": {"name": "HSE06 perturbation theory, with the ions held, on the structure from r²SCAN+rVV10", "program": "dft", "known_error": "In our tests of HSE06 on 19 crystals without moments, the electronic permittivity was typically 2% from the measured one, and at worst 35% too low."}, "notes": ["The indices and the reflectance, at normal incidence, hold well below the gap and above the vibrations, and the polarisability is by Clausius and Mossotti's relation. A single permittivity is a mean over directions, and the single index and the reflectance follow from the mean electronic permittivity. The principal indices are listed lowest first, and the birefringence is their spread.", "Tensors have x along a and y in the plane of a and b, and a Born tensor is that of the atom at its site's listed position, with a row for each direction of the field. An element's sites are numbered in the structure's order.", "The structure's stability wasn't tested in HSE06.", "The values leave out spin–orbit coupling.", "The remaining notes are on the crystal's structure and ground state.", "The gap in r²SCAN+rVV10 is typically 20 to 30% too narrow, by our tests."], "caution": "Some of these results are doubtful; see the notes after them.", "structure": {"cell": {"a": 9.555, "b": 4.581, "c": 10.359, "beta": 103.34}, "sites": [["Ba", "2e", 0.1855, 0.25, 0.2197], ["Mg", "2e", 0.0991, 0.25, 0.6083], ["Sn", "2e", 0.6568, 0.25, 0.1266], ["Te", "2e", 0.1034, 0.25, 0.8738], ["Te", "2e", 0.5611, 0.25, 0.8348], ["Te", "2e", 0.7939, 0.25, 0.4957]], "relaxed_in": "r²SCAN+rVV10", "starting_structure": "a calculated one from the Alexandria database"}, "values": {"electronic_permittivity": 7.6, "refractive_index": 2.76, "principal_refractive_indices": [2.536, 2.773, 2.946], "birefringence": 0.41, "reflectance_below_the_gap": 0.219, "electronic_polarisability_Å3_per_formula_unit": 36.2, "electronic_permittivity_tensor": [[7.55, 0, 0.39], [0, 8.68, 0], [0.39, 0, 6.57]], "born_charges_e": [{"site": "Ba", "mean": 2.89, "tensor": [[3.27, 0, -0.6], [0, 2.67, 0], [-0.74, 0, 2.73]]}, {"site": "Mg", "mean": 1.81, "tensor": [[1.27, 0, 0.5], [0, 2.04, 0], [0.32, 0, 2.12]]}, {"site": "Sn", "mean": 3.32, "tensor": [[3.24, 0, 0.65], [0, 4.73, 0], [0.93, 0, 1.98]]}, {"site": "Te1", "mean": -3.05, "tensor": [[-3.25, 0, -0.37], [0, -3.52, 0], [-0.51, 0, -2.37]]}, {"site": "Te2", "mean": -2.77, "tensor": [[-3.02, 0, -0.01], [0, -3.39, 0], [0.09, 0, -1.89]]}, {"site": "Te3", "mean": -2.21, "tensor": [[-1.5, 0, -0.18], [0, -2.53, 0], [-0.09, 0, -2.58]]}]}, "ground_state": {"method": "r²SCAN+rVV10", "program": "dft", "energy_above_hull_meV_per_atom": 62, "magnetic_order": "none"}, "notes_on_the_results": {"notes": ["Those differ slightly, which adds to the error of any difference between the runs, and can by itself fail a check.", "The field's first k-mesh was too coarse, so HSE06's response is from a finer one."]}, "run_times": {"this_property": ["HSE06 single point (12 atoms, 12 k-points): 25 s on 16 vCPUs (Intel Xeon).", "HSE06 DFPT permittivity and Born charges with their ground state (12 atoms, 12 k-points): 11 min on 32 vCPUs (Intel Xeon).", "r²SCAN DFPT permittivity and Born charges with their ground state (12 atoms, 12 k-points): 92 s on 16 vCPUs (Intel Xeon).", "r²SCAN DFPT permittivity and Born charges with their ground state (12 atoms, 36 k-points, further k-points of its own for the field's response): 1.9 min on 16 vCPUs (Intel Xeon).", "HSE06 DFPT permittivity and Born charges with their ground state (12 atoms, 48 k-points, further k-points of its own for the field's response): 5.5 min on 32 vCPUs (Intel Xeon).", "Together these used 9.6 vCPU-hours."]}}